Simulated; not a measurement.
{"formula": "TiTaVO6", "space_group": "P4_2nm", "property": "magnetic ordering temperature, exchange couplings and magnons", "method": {"name": "r²SCAN+U (U = 1.4 eV on Ti and 1 eV on V) fit to collinear orders' energies, with a classical Monte Carlo", "program": "The DFT code and UppASD 6.0.2", "known_error": "On oxides and fluorides with a U it was mostly too low, and came within a quarter of the measured ordering temperature for 7 of 9 in our first test but only 1 of 11 in a second, where it gave 0.1 to 2 times the measured one, and it was far too high for a ferromagnetic iodide."}, "notes": ["These values belong to the calculated collinear order, which may well not be the real one, and another order would have others.", "The couplings are from the energies of collinear orders, with the relaxed crystal held. 14 runs were made, in cells of up to 36 atoms. The k-meshes have 24 to 75 points.", "The model leaves out anisotropy, which can hold a collinear order against a small gain.", "The Curie–Weiss temperature is much rougher than an ordering temperature, and can have the wrong sign where couplings compete.", "A coupling's neighbours are the number of such pairs that an atom of its first site has, on average.", "With the same couplings, quantum spins S would have mean-field and Curie–Weiss temperatures (S + 1)/S times as large as these classical ones.", "With a U the couplings and magnons may still be too strong. Classical spins order too low, which can hide that in the temperature.", "The values leave out spin–orbit coupling.", "The remaining notes are on the crystal's structure and ground state.", "In our tests on oxides, the gap in r²SCAN with a U missed measured ones by 0.5 eV on average, and was about as often too wide as too narrow.", "r²SCAN+U can choose the wrong magnetic order, or give one to a crystal that really has none."], "caution": "Some of these results are doubtful; see the notes after them.", "structure": {"cell": {"a": 4.651, "c": 9.048}, "sites": [["Ti", "2a", 0, 0, 0], ["Ta", "2a", 0, 0, 0.3377], ["V", "2a", 0, 0, 0.6693], ["O", "4c", 0.1946, 0.1946, 0.1686], ["O", "4c", 0.1976, 0.1976, 0.84], ["O", "4c", 0.2012, 0.2012, 0.4989]], "relaxed_in": "r²SCAN+U (U = 1.4 eV on Ti and 1 eV on V)", "starting_structure": "a calculated one from the Alexandria database"}, "values": {"neel_temperature_K": null, "mean_field_temperature_K": null, "curie_weiss_temperature_K": -8.7, "model_keeps_the_order": false, "magnon_bandwidth_meV": null, "mean_spins_with_what_they_induce_μB": {"V": 2.0}, "chief_couplings": [{"pair": "V–V", "distance_Å": 4.65, "neighbours": 4, "spins": "half opposed", "J_meV": 0.11}, {"pair": "V–V", "distance_Å": 5.59, "neighbours": 4, "spins": "half opposed", "J_meV": 0.13}, {"pair": "V–V", "distance_Å": 5.59, "neighbours": 4, "spins": "half opposed", "J_meV": -0.01}, {"pair": "V–V", "distance_Å": 6.58, "neighbours": 2, "spins": "opposed", "J_meV": -1.45}, {"pair": "V–V", "distance_Å": 9.05, "neighbours": 2, "spins": "parallel", "J_meV": -0.14}]}, "ground_state": {"method": "r²SCAN+U", "program": "dft", "energy_above_hull_meV_per_atom": 4, "magnetic_order": "antiferromagnetic"}, "notes_on_the_results": {"notes": ["They are fitted to E = −Σ J e·e over pairs of unit vectors, so a positive J favours parallel spins. There are 5 couplings, out to 9.0 Å, which take in those of longer bonds. The fit has no separate term for 3 bonds within that reach. The fit misses the energies by 0.00 meV per spin, where those energies span 3.4 meV per spin. One of the orders lies 0.27 meV per spin below the calculated order.", "All of one atom's couplings add up to: V +2.61 meV. In such a sum each counts as positive where it favours this order. In the model, parallel spins lie 2.4 meV per spin above this order, with the structure held.", "Cooled in UppASD, the model ends in a spiral or canted state, 0.28 meV per spin below this order. That gain is 17.7% of the cooled state's energy. In that state the V–V pairs at 5.59 Å that are opposed in this order have a mean cosine of 0.00, and the V–V pairs at 9.05 Å that are parallel in this order have a mean cosine of −1.00.", "In a classical Monte Carlo (UppASD) the cooled state orders at 3.6 K, against 12 K in mean field. Since that state isn't the collinear order that was calculated, neither of its temperatures is given as a value. Many other orders have almost the same energy, and the order in which the simulated sample began may only be frozen in, so the Monte Carlo's figure is an upper bound."]}, "run_times": {"this_property": ["r²SCAN+U single point, 5 runs (36 atoms, spin-polarised): from 22 s (24 k-points) to 31 s (32 k-points) on 16 vCPUs (AMD EPYC), summing to 2.3 min.", "r²SCAN+U single point, 9 runs (spin-polarised): from 22 s (18 atoms, 75 k-points) to 71 s (36 atoms, 24 k-points) on 4 vCPUs (AMD EPYC), summing to 8.2 min.", "UppASD, classical Heisenberg Monte Carlo temperature scan with the model's ground state (4 spins and 32 couplings per cell, supercells of some thousands of spins): 31 s on 16 vCPUs (AMD EPYC).", "Together these used 78 vCPU-minutes."]}}